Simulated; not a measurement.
{"formula": "La2V2N5", "space_group": "C2/m", "property": "relaxed structure and formation energy", "method": {"name": "r²SCAN", "program": "dft", "known_error": "On compounds other than oxides and halides in our tests, it missed measured formation enthalpies by 0.06 eV per atom and volumes by 1.6% on average. Its competing phases and elements may have used any of our builds. Put on one zero, their energies agreed within 0.13 meV per atom in nine of ten, but about one magnetic run in fifty ended in another state."}, "notes": ["A learned potential took the relaxation's first steps, and DFT finished it. No distortion of lower symmetry was looked for, except any that an order of spins or orbitals brings, so the crystal may be unstable against one.", "The hull is built from a list of measured and predicted phases of these elements, in the same method. Most of those were relaxed by a learned potential and then loosely by DFT, which in a few left the potential's cell as it was.", "In our tests the cohesive energies of 22 transition metals missed by 0.4 eV per atom on average, and a compound carries its elements' errors in proportion.", "The states at the Fermi level are averaged over about 0.1 eV.", "A label such as N1 counts that element's sites, in the structure's order.", "The formation energy is relative to double hcp La, bcc V and N₂ molecules.", "Our list of phases has no other structure of this formula, so none was compared."], "values": {"formation_energy_eV_per_atom": -1.38, "energy_above_hull_meV_per_atom": 70, "cohesive_energy_eV_per_atom": 5.95, "band_gap_eV": 0.0, "states_at_fermi_level_per_eV_per_atom": 0.31, "unenhanced_sommerfeld_coefficient_mJ_per_K2_per_mol_of_atoms": 0.73, "density_g_per_cm3": 6.16, "volume_Å3_per_atom": 13.46, "magnetic_order": "none", "dimensions_of_bonding": 3, "is_polar": false, "nearest_neighbours_Å": {"V–N": 1.72, "La–N": 2.48}, "neighbours": {"La": "7 N at 2.48 to 2.71 Å, 7 V at 3.23 to 3.80 Å and 6 La at 3.50 to 4.02 Å [3 more N at 3.51 to 3.59 Å]", "V": "5 N at 1.72 to 2.06 Å, 2 V at 2.79 Å and 5 La (1 at 3.23, 2 at 3.35 and 2 at 3.41 Å)", "N1": "2 V at 2.06 Å (180° apart) and 4 La at 2.68 Å", "N2": "1 V at 1.72 Å and 3 La (2 at 2.55 and 1 at 2.58 Å)", "N3": "3 V (1 at 1.88 and 2 at 2.03 Å) and 2 La at 2.48 and 2.71 Å"}, "lowest_mixture_of_other_formulas": [{"formula": "La3V2N6", "space_group": "I4/mmm", "share_of_atoms": 0.815, "formation_energy_eV_per_atom": -1.533, "structure_is_from": "the Materials Project"}, {"formula": "VN", "space_group": "P-6m2", "share_of_atoms": 0.148, "formation_energy_eV_per_atom": -1.355, "structure_is_from": "the Materials Project"}, {"formula": "N2", "space_group": "Pa-3", "share_of_atoms": 0.037, "formation_energy_eV_per_atom": -0.016, "structure_is_from": "the Materials Project"}], "energy_above_that_mixture_meV_per_atom": 70}, "structure": {"cell": {"a": 10.923, "b": 4.016, "c": 5.833, "beta": 108.75}, "sites": [["La", "4i", 0.4039, 0, 0.6887], ["V", "4i", 0.1619, 0, 0.8924], ["N", "2a", 0, 0, 0], ["N", "4i", 0.1563, 0, 0.5935], ["N", "4i", 0.3403, 0, 0.0595]], "relaxed_in": "r²SCAN", "before_relaxation": {"source": "a calculated one from the Alexandria database", "space_group": "C2/m", "cell": {"a": 11.021, "b": 4.024, "c": 5.853, "beta": 109.28}, "sites": [["La", "4i", 0.4029, 0, 0.6891], ["V", "4i", 0.1622, 0, 0.8916], ["N", "2a", 0, 0, 0], ["N", "4i", 0.1577, 0, 0.5905], ["N", "4i", 0.3419, 0, 0.0625]]}}, "notes_on_the_results": {"notes": ["Through its 7 N, La shares a face with 1 La, edges with 4 La and 5 V, and corners with 2 La and 3 V. Through its 5 N, V shares edges with 5 La and 2 V, and corners with 3 La and 3 V (V–N–V 164 to 180°).", "No lower state came from starting with parallel or opposed spins."]}, "run_times": {"relaxation_and_ground_state": ["The learned potential PET-OMat, first guess at the structure, which DFT may not use (9 atoms): 7 s on 4 vCPUs (AMD EPYC).", "r²SCAN single point, 2 runs (9 atoms): 15 s (288 k-points, light settings) and 21 s (100 k-points, spin-polarised) on 4 vCPUs (Intel Xeon).", "r²SCAN single point, 10 runs: from 8 s (9 atoms, 288 k-points, spin-polarised, light settings) to 33 s (18 atoms, 144 k-points, spin-polarised, light settings) on 16 vCPUs, summing to 2.7 min.", "r²SCAN relaxation, 2 runs (9 atoms): 16 s (360 k-points, 7 steps) and 20 s (768 k-points, 5 steps) on 16 vCPUs (Intel Xeon).", "r²SCAN single point with band energies (9 atoms, 360 k-points, bands at 488 k-points): 11 s on 16 vCPUs (Intel Xeon).", "Together these used 59 vCPU-minutes."]}}